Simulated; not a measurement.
{"formula": "SrFeRhO6", "space_group": "P312", "property": "relaxed structure and formation energy", "method": {"name": "r²SCAN+U (U = 2.5 eV on Fe)", "program": "dft", "known_error": "On oxides and halides with a U in our tests, it missed measured formation enthalpies by 0.03 eV per atom and volumes by 1% on average. Its competing phases and elements may have used any of our builds. Put on one zero, their energies agreed within 0.13 meV per atom in nine of ten, but about one magnetic run in fifty ended in another state."}, "notes": ["A learned potential took the relaxation's first steps, and DFT finished it. No distortion of lower symmetry was looked for, except any that an order of spins or orbitals brings, so the crystal may be unstable against one.", "The hull is built from a list of measured and predicted phases of these elements, in the same method. Most of those were relaxed by a learned potential and then loosely by DFT, which in a few left the potential's cell as it was.", "The energies of the metals with a U, and of O₂, F₂ and Cl₂, each have a shift that is fitted to measured formation enthalpies.", "The formation energy is relative to fcc Sr (ferromagnetic in r²SCAN, unlike the real metal; the moments lower that metal by about 8 meV per Sr atom), Fe's fitted energy, fcc Rh and O₂'s fitted energy.", "Our list of phases has no other structure of this formula, so none was compared.", "Its gap is called direct or indirect in the zone of the magnetic cell, which is twice as large as the crystal's primitive cell and folds its bands.", "The calculation leaves out spin–orbit coupling, which is strong on Rh, and can change or remove the moments, and with them the order and any gap.", "r²SCAN+U can choose the wrong magnetic order, or give one to a crystal that really has none."], "caution": "Some of these results are doubtful; see the notes after them.", "structure": {"cell": {"a": 5.058, "c": 5.317}, "sites": [["Sr", "1a", 0, 0, 0], ["Fe", "1d", "1/3", "2/3", 0.5], ["Rh", "1f", "2/3", "1/3", 0.5], ["O", "6l", 0.0121, 0.3897, 0.6983]], "relaxed_in": "r²SCAN+U (U = 2.5 eV on Fe)", "before_relaxation": {"source": "a calculated one from the Alexandria database", "space_group": "C2", "cell": {"a": 5.27, "b": 8.847, "c": 5.374, "beta": 91.24}, "sites": [["Sr", "2a", 0, 0, 0], ["Fe", "2b", 0, 0.6706, 0.5], ["Rh", "2b", 0, 0.3334, 0.5], ["O", "4c", 0.1166, 0.5075, 0.7028], ["O", "4c", 0.1845, 0.8153, 0.6944], ["O", "4c", 0.1858, 0.1958, 0.7074]]}}, "values": {"formation_energy_eV_per_atom": -1.496, "energy_above_hull_meV_per_atom": 98, "band_gap_eV": 0.41, "gap_is_direct": true, "least_direct_gap_eV": 0.41, "density_g_per_cm3": 4.83, "volume_Å3_per_atom": 13.09, "magnetic_order": "antiferromagnetic", "kind_of_order_is_decided_in_this_method": true, "net_moment_μB_per_formula_unit": 0.0, "dimensions_of_bonding": 3, "is_polar": false, "nearest_neighbours_Å": {"Fe–O": 1.85, "Rh–O": 1.94, "Sr–O": 2.52}, "neighbours": {"Sr": "6 O at 2.52 Å [SrO₆ octahedron, angles 84 to 98°]", "Fe": "6 O at 1.85 Å [FeO₆ octahedron, angles 81 to 98°]", "Rh": "6 O at 1.94 Å [RhO₆ octahedron, angles 77 to 98°]", "O": "1 Fe at 1.85 Å, 1 Rh at 1.94 Å (Fe–O–Rh 101°) and 1 Sr at 2.52 Å"}, "shortest_distances_of_other_pairs_Å": {"Fe–Rh": 2.92, "Sr–Fe": 3.95, "Sr–Rh": 3.95}, "lowest_mixture_of_other_formulas": [{"formula": "SrFeO3", "space_group": "Pm-3m", "share_of_atoms": 0.556, "formation_energy_eV_per_atom": -2.236, "structure_is_from": "the Materials Project"}, {"formula": "RhO2", "space_group": "P4_2/mnm", "share_of_atoms": 0.333, "formation_energy_eV_per_atom": -1.055, "structure_is_from": "the Materials Project"}, {"formula": "O2", "share_of_atoms": 0.111}], "energy_above_that_mixture_meV_per_atom": 98}, "notes_on_the_results": {"notes": ["The crystal's relaxation began in space group C2 with 9 atoms in the primitive cell, and ended within 0.03 Å of the higher symmetry of space group P312.", "Through its 6 O, Sr shares corners with 6 Fe and 6 Rh. Through its 6 O, Fe shares edges with 3 Rh, and corners with 6 Sr. Through its 6 O, Rh shares edges with 3 Fe, and corners with 6 Sr.", "Against the structure on which the magnetic orders were first compared, the lowest one's relaxation strains the crystal by up to 1.6% and shifts atoms by up to 0.07 Å.", "Occupations of the d shells' natural orbitals, out of 1 for each spin, with U = 2.5 eV on Fe: Fe, majority 0.99 × 3, 0.70 × 2 and minority 0.41 × 2, 0.23 × 2, 0.19.", "The electrons with a U may settle in several states, and this is the lowest that a search found in this cell.", "The crystal has moments on Rh, which has no U, and in our tests on such compounds the gap in r²SCAN+U was typically a third of HSE06's."]}, "run_times": {"relaxation_and_ground_state": ["The learned potential PET-OMat, first guess at the structure, which DFT may not use (9 atoms): 8 s on 4 vCPUs (AMD EPYC).", "r²SCAN+U single point, 26 runs: from 8 s (9 atoms, 6×6×6 k-mesh, light settings) to 59 s (9 atoms, 8×8×8 k-mesh, spin-polarised) on 4 vCPUs (AMD EPYC), summing to 10 min.", "r²SCAN+U single point, 12 runs (spin-polarised): from 14 s (18 atoms, 147 k-points, light settings) to 49 s (36 atoms, 48 k-points, light settings) on 16 vCPUs (AMD EPYC), summing to 5.7 min.", "r²SCAN+U search for the lowest filling of the orbitals, 2 runs (spin-polarised, light settings): 11 s (18 atoms, 12 k-points) and 21 s (9 atoms, 3×3×3 k-mesh) on 4 vCPUs (AMD EPYC).", "r²SCAN+U relaxation, 3 runs (spin-polarised): from 26 s (9 atoms, 144 k-points, 9 steps) to 39 s (18 atoms, 108 k-points, 9 steps) on 16 vCPUs (AMD EPYC), summing to 1.7 min.", "r²SCAN+U single point with band energies, 2 runs (18 atoms, 256 k-points, spin-polarised): 32 s (bands at 21 k-points) and 46 s (bands at 152 k-points) on 16 vCPUs (AMD EPYC).", "Together these used 3.0 vCPU-hours."]}}